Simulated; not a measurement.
{"formula": "Na3H2I", "space_group": "Immm", "property": "spin–orbit splittings at the band edges", "method": {"name": "r²SCAN with spin–orbit coupling", "program": "dft", "known_error": "In our tests on 11 semiconductors with no atom heavier than tellurium, r²SCAN's split-off energies were typically 5% under the measured ones (in Carrier and Wei, arXiv:cond-mat/0403409), while its gaps are usually too narrow, and its spin splittings have had only one test against measurement (Sakano et al., arXiv:1205.3005)."}, "notes": ["The bands, and so the gap, were made self-consistent with spin–orbit coupling, with no atom moved.", "The crystal has an inversion, which with time reversal keeps every level twofold, so no band's spins are split.", "Coordinates of k are in the reciprocal axes of the conventional cell.", "The remaining notes are on the crystal's structure and ground state.", "The gap in r²SCAN is typically 20 to 30% too narrow, by our tests."], "values": {"r²SCAN_gap_without_the_coupling_eV": 4.16, "r²SCAN_gap_with_the_coupling_eV": 4.15, "valence_top_at": "Γ", "conduction_bottom_at": "zone-boundary point k = (0.5, 0.5, 0)", "valence_spin_splitting_meV": 0, "valence_spin_splitting_coefficient_α_eV_Å": 0, "conduction_spin_splitting_meV": 0, "conduction_spin_splitting_coefficient_α_eV_Å": 0}, "structure": {"cell": {"a": 4.288, "b": 4.712, "c": 12.08}, "sites": [["Na", "2a", 0, 0, 0], ["Na", "4j", 0.5, 0, 0.2735], ["H", "4i", 0, 0, 0.1913], ["I", "2c", 0.5, 0.5, 0]], "relaxed_in": "r²SCAN", "starting_structure": "a calculated one from the Alexandria database"}, "ground_state": {"method": "r²SCAN", "program": "dft", "energy_above_hull_meV_per_atom": 23, "magnetic_order": "none"}, "notes_on_the_results": {"notes": ["Without the coupling, neither edge is a threefold level that lies clear of the other bands, so no split-off energy is given."]}, "run_times": {"this_property": ["r²SCAN+SOC single point with band energies (6 atoms, 72 k-points, with a search for the band edges over many further k-points): 4 s on 16 vCPUs (Intel Xeon)."]}}